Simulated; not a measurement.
{"case": "Zr in place of Ti at the interface of C49-TiSi₂(010) on Si₀.₅Ge₀.₅(001)", "method": "The results below are calculated by density functional theory, and not measured. Each follows the name of its functional. The learned potential PET-MAD relaxed 243 starting structures. From its lowest, r²SCAN in our DFT code (PAW, 500 eV, Gaussian smearing of 0.1 eV) relaxed 10 to 0.02 eV/Å on a shifted 3×3 k-mesh, and gave the listed sites' values on 5×5. The slab has a dipole correction. Its two ends are held, at the distance that PET-MAD's relaxation or else the clean cell gave, unless r²SCAN's stress across it was over 0.3 GPa and so reset that. HSE06, also in our DFT code, ran on the whole cell at r²SCAN's structures. Its value is its difference from r²SCAN on 3×3, added to r²SCAN's. Taking that on 2×2 instead moves the energies and shifts that are given by up to 0.03 eV. For 3 of HSE06's sites our DFT code warned that a state with a gap or unpaired electrons might lie lower, which wasn't pursued. Band edges are the bulk crystal's in the same functional, placed in the cell by the potential at its atoms. For the lower density, only each region's lowest site, and any undistorted rival of a distorted one, were relaxed again by r²SCAN in a wider cell, with spin where they had it and values on 3×3. The meshes leave a change of under about 0.03 eV between the densities unresolved. A site has spin only where a moment is given. Nothing has spin–orbit coupling.", "check_against_measurements": "This method failed its check against measurements: r²SCAN missed 14 segregation and partition energies at silicides and germanides by 0.46 eV (root mean square), against 0.28 eV for guessing zero, though nearly all of those rest on one study each and about half weren't at equilibrium. Its shifts at the lowest site missed 22 measured changes in the effective barrier, mostly at unknown densities of dopant, by 0.26 eV, against 0.29 eV for guessing no change, and had the right sign for only 11 of the 15 that were 0.1 eV or more. No measurement tested the segregation energy from the semiconductor's interior, which site is lowest, the barriers themselves, or any value in HSE06 or at the lower density.", "numerical_checks": "In 24 cases at contacts, r²SCAN single points in VASP came within 0.08 eV of our DFT code's for one segregation energy each and any shift, and a finer k-mesh moved those by up to 0.04 eV. A longer search found no lower site for that energy but for a form of Se in Si that only a dense sheet can take. A slab thinner by a fifth moved four dopants' energies at one contact by up to 0.07 eV from the semiconductor's interior and 0.13 eV from the metal's.", "limits": "This is one ordered interface at 0 K, with one dopant atom in each cell. It has no steps, dislocations, vacancies, clusters or second phases, which can dominate a real sample, and nothing tests whether so much of the dopant would dissolve.", "interface": "Calculated figures here are r²SCAN's, unless another method is named. C49-TiSi₂ (space group Cmcm, with a = 3.53, b = 13.52 and c = 3.57 Å before straining) is laid with its (010) face on Si₀.₅Ge₀.₅(001), and its [1 0 1] direction along the semiconductor's [2 1 0]. The semiconductor has r²SCAN's own lattice, and the contact is strained to fit it, by −1.0% both along that direction and across it, with a shear strain of 0.5%. That leaves it under a mean compression of 2.8 GPa, which a relaxed film lacks. That stress raises a dopant's energy inside the contact by about 0.09 eV for each 5 Å³ that it adds, and does the opposite for one that shrinks the crystal. This orientation was picked because it fits a small cell, and needn't be the one in which a real film grows. The SiGe is an ordered stand-in for the random alloy, in which every atom has two Si and two Ge neighbours. The Si₀.₅Ge₀.₅ ends in a plane of 2 Si and 2 Ge, with 1 bond between those atoms. The next plane has 5 Si, and the one over it 5 Ti. The bonds from the semiconductor to the contact, up to 1.2 times the sum of the covalent radii, are 3 Ge–Si of 2.45 to 2.68 Å, 2 Si–Si of 2.37 to 2.39 Å, 2 Si–Ti of 2.64 to 2.83 Å and 2 Ge–Ti of 2.68 to 2.81 Å. The slab has 29 Å of the semiconductor under 17 Å of the contact. The contact's far face is held on the strained crystal's sites, and is bare. Hydrogen closes every bond of the semiconductor's far face. The learned potential PET-MAD searched over where each crystal ends and how the two lie, with single atoms of Ti and Si added or removed, and r²SCAN relaxed 10 of its lowest structures. The lowest of those was taken. Short anneals with that potential then found no lower arrangement of the same atoms, and in r²SCAN another is only 0.16 eV higher. The search may have missed a lower structure, and kept only abrupt ones, so any mixing or further reaction of the two crystals is left out. The structure wasn't compared with a measured one.", "definitions": "The segregation energy is that of the cell with Zr on the lowest site found at the interface, less that with it on the lowest found in one side's interior, both in place of Ti. It is negative where the dopant prefers the interface, which reaches from about 3.0 Å under the boundary to 4.6 Å over it. The boundary is the height at which Si₀.₅Ge₀.₅, below, meets C49-TiSi₂. The energies in sites count from that lowest site at the interface. Every cell is neutral and has one dopant, so in an interior too the dopants form a sheet. Its carriers can pass to the other side, 1 to 2 nm away, so that reference isn't a bulk crystal's at a set Fermi level. The shift is the doped cell's barrier for electrons less the clean cell's, from the electrostatic potential at the deep atoms of each side, so that it includes any band bending in the first 1 to 2 nm. The barrier for holes changes by as much the other way. A barrier lies between the Fermi level and a band edge of bulk Si₀.₅Ge₀.₅, and is negative where the Fermi level is in that band. Zr was also tried in place of Ge or Si or as an interstitial, with DFT only where the potential put that near the lowest. Sites that replace different atoms are compared at the chemical potentials that the crystals Si, Ge and TiSi₂ set.", "dopant_density_in_1e14_per_cm2": 1.62, "segregation_energy_eV": {"from the interior of C49-TiSi₂": {"r2SCAN": -0.42, "HSE06": -0.38}}, "electron_barrier_shift_eV": {"r2SCAN": -0.02, "HSE06": -0.02}, "lowest_site_at_the_interface": {"relaxed_in": "r2SCAN", "place": "the second atomic layer of C49-TiSi₂", "sort": "in place of Ti", "height_over_the_boundary_A": 1.4, "neighbours": "9 Si at 2.64 to 2.91 Å, 1 Ge at 2.89 Å and 4 Ti at 3.49 to 3.56 Å", "replaces_atom": 97}, "barriers_eV": {"r2SCAN": {"clean": {"for electrons": 0.39, "for holes": 0.2}, "doped": {"for electrons": 0.37, "for holes": 0.22}}, "HSE06": {"clean": {"for electrons": 0.53, "for holes": 0.4}, "doped": {"for electrons": 0.51, "for holes": 0.42}}}, "at_a_lower_density_in_r2SCAN": {"dopant_density_in_1e14_per_cm2": 0.81, "segregation_energy_eV": {"from the interior of C49-TiSi₂": -0.45}, "electron_barrier_shift_eV": 0.01, "neighbours_at_the_interface": "9 Si at 2.66 to 2.91 Å, 1 Ge at 2.90 Å and 4 Ti at 3.51 to 3.57 Å"}, "over_all_sorts_of_site_in_r2SCAN": {"lowest_sort": {"at the interface": "in place of Ti", "inside Si₀.₅Ge₀.₅": "in place of Si", "inside C49-TiSi₂": "in place of Ti"}, "segregation_energy_eV": {"from the interior of Si₀.₅Ge₀.₅": -3.81, "from the interior of C49-TiSi₂": -0.42}, "electron_barrier_shift_eV": -0.02}, "sites": [{"relaxed_in": "r2SCAN", "place": "the interior of Si₀.₅Ge₀.₅", "sort": "in place of Si", "height_over_the_boundary_A": -15.3, "neighbours": "3 Si at 2.55 to 3.16 Å and 4 Ge at 2.55 to 3.27 Å", "replaces_atom": 47, "moved_off_that_site_A": 1.0, "counts_as_the_interface": false, "energy_eV": {"r2SCAN": 3.81}, "raises_the_upper_ends_levels_against_the_lowers_by_eV": {"r2SCAN": 0.32}}, {"relaxed_in": "r2SCAN", "place": "the interior of Si₀.₅Ge₀.₅", "sort": "in place of Ge", "height_over_the_boundary_A": -13.9, "neighbours": "3 Si at 2.54 to 3.16 Å and 3 Ge at 2.54 to 3.06 Å", "replaces_atom": 50, "moved_off_that_site_A": 1.0, "counts_as_the_interface": false, "energy_eV": {"r2SCAN": 3.85}, "raises_the_upper_ends_levels_against_the_lowers_by_eV": {"r2SCAN": 0.34}}, {"relaxed_in": "r2SCAN", "place": "the second atomic layer of C49-TiSi₂", "sort": "in place of Ti", "height_over_the_boundary_A": 1.4, "neighbours": "9 Si at 2.64 to 2.91 Å, 1 Ge at 2.89 Å and 4 Ti at 3.49 to 3.56 Å", "replaces_atom": 97, "counts_as_the_interface": true, "energy_eV": {"r2SCAN": 0.0, "HSE06": 0.0}, "electron_barrier_shift_eV": {"r2SCAN": -0.02, "HSE06": -0.02}}, {"relaxed_in": "r2SCAN", "place": "the second atomic layer of C49-TiSi₂", "sort": "in place of Ti", "height_over_the_boundary_A": 1.5, "neighbours": "8 Si at 2.64 to 2.83 Å and 4 Ti at 3.45 to 3.50 Å", "replaces_atom": 103, "counts_as_the_interface": true, "energy_eV": {"r2SCAN": 0.05, "HSE06": 0.01}, "electron_barrier_shift_eV": {"r2SCAN": -0.01, "HSE06": 0.0}}, {"relaxed_in": "r2SCAN", "place": "the second atomic layer of C49-TiSi₂", "sort": "in place of Ti", "height_over_the_boundary_A": 1.5, "neighbours": "8 Si at 2.62 to 2.81 Å, 1 Ge at 2.98 Å and 4 Ti at 3.39 to 3.71 Å", "replaces_atom": 115, "largest_move_of_another_atom_A": 1.6, "counts_as_the_interface": true, "energy_eV": {"r2SCAN": 0.25}, "electron_barrier_shift_eV": {"r2SCAN": 0.01}}, {"relaxed_in": "r2SCAN", "place": "the second atomic layer of C49-TiSi₂", "sort": "in place of Ti", "height_over_the_boundary_A": 1.6, "neighbours": "9 Si at 2.58 to 2.77 Å and 4 Ti at 3.43 to 3.56 Å", "replaces_atom": 109, "counts_as_the_interface": true, "energy_eV": {"r2SCAN": 0.39}, "electron_barrier_shift_eV": {"r2SCAN": 0.06}}, {"relaxed_in": "r2SCAN", "place": "the interior of C49-TiSi₂", "sort": "in place of Ti", "height_over_the_boundary_A": 8.4, "neighbours": "10 Si at 2.62 to 2.87 Å and 6 Ti at 3.32 to 3.50 Å", "replaces_atom": 129, "counts_as_the_interface": false, "energy_eV": {"r2SCAN": 0.42, "HSE06": 0.38}}], "change_in_an_electrons_potential_energy": {"about": "In r²SCAN, with the dopant on that lowest site: the median over the other atoms in slices of 4 Å, against the deep atoms of Si₀.₅Ge₀.₅.", "height_over_the_boundary_A": [-29, -26, -22, -18, -13, -10, -6, -2, 2, 7, 10, 14, 17], "eV": [0.0, 0.0, 0.0, 0.0, 0.0, 0.0, 0.0, 0.0, 0.04, 0.02, 0.02, 0.01, 0.01]}, "structures": {"about": "Cartesian positions in Å, both relaxed in r²SCAN. The doped one has the lowest site at the interface, and began from PET-MAD's relaxed structure. Atoms count from 1.", "cell": [[5.5488, 5.5488, 0.0], [-5.5488, 5.5488, 0.0], [0.0, 0.0, 61.5649]], "boundary_z": 37.86, "held_atoms": [1, 2, 3, 5, 17, 18, 19, 21, 33, 34, 35, 36, 37, 38, 39, 40, 141, 143, 144, 149, 151, 152, 157, 159, 160, 165, 167, 168, 173, 175, 176], "clean": ["Si -1.582 3.877 7.877", "Ge 1.146 6.705 7.832", "Si -0.002 8.294 9.186", "Si -1.340 6.912 10.558", "Ge -2.709 5.556 9.133", "Ge -4.159 4.162 10.533", "Si -0.030 11.051 11.935", "Si -1.361 9.669 13.323", "Ge -2.748 8.291 11.929", "Ge 1.350 1.354 13.316", "Si -0.029 2.739 14.712", "Si 4.187 6.904 16.099", "Ge 2.804 5.519 14.704", "Ge 1.355 4.133 16.095", "Si -0.030 5.520 17.485", "Ge -2.745 2.747 17.486", "Si -1.583 9.426 7.876", "Ge 1.146 1.156 7.832", "Si -0.001 2.745 9.186", "Si -1.340 1.363 10.557", "Ge 2.839 5.557 9.132", "Ge 1.390 4.162 10.533", "Si -0.029 5.502 11.935", "Si -1.361 4.120 13.323", "Ge 2.800 8.291 11.928", "Ge 1.351 6.903 13.316", "Si -0.029 8.288 14.711", "Si -1.362 6.904 16.097", "Ge -2.745 5.518 14.704", "Ge 1.355 9.681 16.096", "Si -0.030 11.068 17.487", "Ge -2.745 8.295 17.484", "H -2.648 2.873 7.648", "H -1.130 4.266 6.517", "H 0.110 5.599 7.601", "H 1.552 7.171 6.435", "H -2.649 8.422 7.647", "H -1.129 9.815 6.517", "H -5.438 5.599 7.603", "H 1.552 1.621 6.434", "Si -1.361 4.136 18.875", "Ge 1.353 6.910 18.874", "Si -0.031 8.298 20.265", "Si -1.362 6.913 21.655", "Ge -2.745 5.525 20.263", "Ge 1.354 9.689 21.651", "Si 5.518 5.531 23.037", "Si -1.360 9.697 24.429", "Ge -2.746 8.302 23.046", "Ge 1.349 1.367 24.432", "Si -0.033 2.757 25.822", "Si -1.364 1.373 27.217", "Ge 2.805 5.535 25.821", "Ge 1.354 4.148 27.205", "Si -0.034 5.550 28.578", "Ge -2.742 2.758 28.618", "Si -1.362 9.683 18.875", "Ge 1.354 1.362 18.874", "Si -0.029 2.751 20.263", "Si -1.362 1.365 21.648", "Ge 2.802 5.523 20.263", "Ge 1.354 4.139 21.656", "Si -0.031 5.529 23.046", "Si -1.365 4.140 24.431", "Ge -2.745 2.753 23.038", "Ge 1.356 6.920 24.431", "Si -0.026 8.314 25.817", "Si -1.363 6.923 27.187", "Ge -2.753 5.525 25.819", "Ge 1.352 9.695 27.227", "Si 5.511 5.539 28.615", "Ge -2.743 8.301 28.581", "Si -1.349 4.174 29.978", "Ge 1.338 6.918 29.994", "Si -0.038 8.316 31.386", "Si -1.367 6.929 32.778", "Ge -2.742 5.541 31.379", "Ge 1.355 9.706 32.771", "Si -0.046 0.081 34.066", "Si 4.239 4.278 35.501", "Ge -2.695 8.297 34.242", "Ge 1.319 1.363 35.595", "Si 0.000 2.793 37.016", "Ge 2.780 5.544 36.977", "Si -1.378 9.682 29.986", "Ge 1.362 1.386 29.989", "Si -0.005 2.806 31.364", "Si -1.366 1.388 32.647", "Ge 2.767 5.500 31.374", "Ge 1.348 4.147 32.866", "Si -0.097 5.554 34.225", "Si -1.397 4.051 35.541", "Ge 2.817 8.243 34.088", "Ge 1.342 6.957 35.579", "Si 0.414 8.819 36.805", "Ge -3.251 5.007 36.818", "Ti 1.372 9.676 39.329", "Ti -0.823 8.578 43.480", "Si 1.387 9.680 44.101", "Si -0.865 8.562 38.808", "Si 0.834 8.005 41.447", "Si -0.272 10.240 41.442", "Ti -3.046 7.458 39.523", "Ti 0.282 0.792 43.486", "Si -3.049 7.454 44.080", "Si 0.173 0.846 38.847", "Si -3.610 5.803 41.442", "Si 0.833 2.465 41.477", "Ti -0.785 3.019 39.524", "Ti 2.491 7.469 43.488", "Si -0.835 3.016 44.086", "Si 2.590 7.430 38.870", "Si 4.160 6.902 41.475", "Si -2.504 3.566 41.447", "Ti 3.556 5.240 39.526", "Ti 1.388 4.129 43.513", "Si 3.609 5.245 44.085", "Si 1.386 4.123 38.400", "Si 3.037 3.569 41.476", "Si 1.943 5.793 41.482", "Ti 0.274 6.353 39.535", "Ti -1.952 5.231 43.478", "Si 0.273 6.354 44.080", "Si -1.919 5.229 38.910", "Si -0.261 4.691 41.480", "Si -1.388 6.906 41.473", "Ti -3.608 5.793 46.298", "Si -0.280 10.235 45.687", "Ti 3.052 3.575 46.294", "Si 0.834 2.462 45.677", "Ti -0.277 4.685 46.294", "Si -2.495 3.575 45.687", "Ti 4.161 6.905 46.295", "Si 1.940 5.799 45.677", "Ti 0.832 8.016 46.297", "Si -1.388 6.904 45.679", "Ti -0.278 10.235 50.282", "Si -3.607 5.796 50.946", "Si 1.387 9.679 48.298", "Si 0.278 0.801 48.299", "Ti -3.052 7.461 53.073", "Si 0.277 0.802 52.583", "Si -3.607 5.796 55.065", "Si 0.832 2.467 55.065", "Ti 0.832 2.466 50.280", "Si 3.051 3.576 50.946", "Si -3.052 7.460 48.296", "Si 1.387 4.131 48.296", "Ti 3.606 5.241 53.073", "Si 1.387 4.131 52.585", "Si 3.051 3.577 55.065", "Si 1.942 5.796 55.065", "Ti -2.498 3.576 50.282", "Si -0.278 4.686 50.946", "Si -0.832 3.021 48.296", "Si -1.941 5.240 48.298", "Ti 0.277 6.351 53.073", "Si -1.943 5.241 52.583", "Si -0.278 4.686 55.065", "Si -1.388 6.906 55.065", "Ti 1.942 5.795 50.280", "Si 4.161 6.905 50.946", "Si 3.606 5.241 48.296", "Si 2.496 7.460 48.298", "Ti -0.833 3.022 53.073", "Si 2.496 7.461 52.583", "Si 4.161 6.906 55.065", "Si -2.498 3.576 55.065", "Ti -1.388 6.905 50.281", "Si 0.832 8.015 50.946", "Si 0.277 6.350 48.295", "Si -0.834 8.570 48.298", "Ti 1.387 9.680 53.073", "Si -0.833 8.570 52.583", "Si 0.832 8.016 55.065", "Si -0.278 10.235 55.065"], "doped": ["Si -1.582 3.877 7.774", "Ge 1.146 6.705 7.728", "Si -0.002 8.294 9.083", "Si -1.340 6.911 10.455", "Ge -2.709 5.556 9.030", "Ge -4.159 4.161 10.429", "Si -0.030 11.050 11.831", "Si -1.361 9.668 13.219", "Ge -2.749 8.290 11.825", "Ge 1.351 1.352 13.212", "Si -0.030 2.737 14.608", "Si 4.187 6.901 15.995", "Ge 2.804 5.517 14.600", "Ge 1.356 4.130 15.990", "Si -0.030 5.517 17.380", "Ge -2.746 2.744 17.381", "Si -1.583 9.426 7.773", "Ge 1.146 1.156 7.729", "Si -0.001 2.745 9.083", "Si -1.340 1.362 10.454", "Ge 2.839 5.557 9.029", "Ge 1.390 4.162 10.429", "Si -0.029 5.501 11.831", "Si -1.361 4.118 13.219", "Ge 2.800 8.289 11.825", "Ge 1.351 6.901 13.212", "Si -0.029 8.286 14.607", "Si -1.362 6.901 15.993", "Ge -2.745 5.516 14.600", "Ge 1.356 9.679 15.991", "Si -0.030 11.065 17.382", "Ge -2.745 8.292 17.380", "H -2.648 2.873 7.544", "H -1.130 4.266 6.413", "H 0.110 5.599 7.498", "H 1.552 7.171 6.331", "H -2.649 8.422 7.543", "H -1.129 9.815 6.413", "H -5.438 5.599 7.499", "H 1.552 1.621 6.331", "Si -1.361 4.132 18.770", "Ge 1.353 6.906 18.769", "Si -0.031 8.294 20.160", "Si -1.362 6.909 21.550", "Ge -2.745 5.521 20.158", "Ge 1.354 9.684 21.546", "Si 5.517 5.526 22.932", "Si -1.361 9.692 24.323", "Ge -2.746 8.298 22.940", "Ge 1.350 1.362 24.326", "Si -0.033 2.751 25.718", "Si -1.363 1.366 27.112", "Ge 2.804 5.529 25.716", "Ge 1.354 4.142 27.102", "Si -0.035 5.546 28.472", "Ge -2.743 2.755 28.508", "Si -1.362 9.679 18.770", "Ge 1.355 1.358 18.769", "Si -0.029 2.747 20.158", "Si -1.362 1.361 21.542", "Ge 2.802 5.519 20.157", "Ge 1.354 4.135 21.550", "Si -0.031 5.523 22.940", "Si -1.364 4.134 24.325", "Ge -2.745 2.747 22.932", "Ge 1.356 6.914 24.324", "Si -0.026 8.309 25.708", "Si -1.363 6.917 27.078", "Ge -2.753 5.520 25.711", "Ge 1.352 9.689 27.116", "Si 5.512 5.529 28.507", "Ge -2.742 8.292 28.475", "Si -1.353 4.172 29.870", "Ge 1.340 6.914 29.886", "Si -0.034 8.307 31.286", "Si -1.366 6.919 32.678", "Ge -2.745 5.535 31.279", "Ge 1.355 9.699 32.677", "Si -0.047 0.089 33.963", "Si 4.218 4.295 35.390", "Ge -2.698 8.305 34.125", "Ge 1.339 1.361 35.486", "Si 0.027 2.777 36.947", "Ge 2.761 5.544 36.904", "Si -1.373 9.670 29.879", "Ge 1.362 1.377 29.881", "Si -0.008 2.800 31.247", "Si -1.365 1.381 32.532", "Ge 2.771 5.492 31.258", "Ge 1.349 4.140 32.739", "Si -0.090 5.528 34.113", "Si -1.376 4.013 35.433", "Ge 2.819 8.221 33.983", "Ge 1.330 6.942 35.469", "Si 0.371 8.803 36.663", "Ge -3.204 5.009 36.676", "Zr 1.368 9.677 39.251", "Ti -0.828 8.574 43.490", "Si 1.387 9.680 44.099", "Si -0.928 8.490 38.660", "Si 0.834 7.993 41.473", "Si -0.287 10.238 41.462", "Ti -3.072 7.450 39.511", "Ti 0.277 0.796 43.489", "Si -3.051 7.456 44.082", "Si 0.109 0.919 38.721", "Si -3.613 5.814 41.468", "Si 0.824 2.473 41.470", "Ti -0.798 3.057 39.504", "Ti 2.494 7.465 43.491", "Si -0.835 3.018 44.086", "Si 2.648 7.360 38.772", "Si 4.159 6.903 41.464", "Si -2.493 3.569 41.465", "Ti 3.571 5.202 39.501", "Ti 1.388 4.129 43.513", "Si 3.608 5.242 44.086", "Si 1.387 4.123 38.340", "Si 3.036 3.560 41.472", "Si 1.951 5.785 41.475", "Ti 0.302 6.362 39.524", "Ti -1.949 5.235 43.487", "Si 0.275 6.352 44.082", "Si -1.857 5.294 38.780", "Si -0.262 4.699 41.477", "Si -1.389 6.905 41.457", "Ti -3.608 5.794 46.299", "Si -0.280 10.234 45.688", "Ti 3.052 3.575 46.297", "Si 0.833 2.463 45.680", "Ti -0.278 4.686 46.297", "Si -2.495 3.576 45.688", "Ti 4.161 6.905 46.298", "Si 1.940 5.798 45.680", "Ti 0.833 8.016 46.298", "Si -1.388 6.904 45.682", "Ti -0.277 10.235 50.283", "Si -3.607 5.796 50.946", "Si 1.386 9.680 48.298", "Si 0.277 0.802 48.299", "Ti -3.052 7.461 53.073", "Si 0.277 0.802 52.584", "Si -3.607 5.796 55.065", "Si 0.832 2.467 55.065", "Ti 0.832 2.467 50.282", "Si 3.051 3.576 50.946", "Si -3.052 7.460 48.297", "Si 1.387 4.131 48.297", "Ti 3.606 5.241 53.073", "Si 1.387 4.131 52.584", "Si 3.051 3.577 55.065", "Si 1.942 5.796 55.065", "Ti -2.498 3.576 50.283", "Si -0.278 4.686 50.946", "Si -0.833 3.021 48.298", "Si -1.942 5.240 48.299", "Ti 0.277 6.351 53.073", "Si -1.943 5.241 52.584", "Si -0.278 4.686 55.065", "Si -1.388 6.906 55.065", "Ti 1.942 5.795 50.281", "Si 4.161 6.906 50.946", "Si 3.606 5.241 48.298", "Si 2.496 7.461 48.299", "Ti -0.833 3.022 53.073", "Si 2.496 7.461 52.583", "Si 4.161 6.906 55.065", "Si -2.498 3.576 55.065", "Ti -1.388 6.906 50.282", "Si 0.832 8.015 50.946", "Si 0.277 6.350 48.297", "Si -0.834 8.570 48.299", "Ti 1.387 9.680 53.073", "Si -0.832 8.571 52.583", "Si 0.832 8.016 55.065", "Si -0.278 10.235 55.065"]}, "run_times": ["r²SCAN relaxation in our DFT code, 15 runs (176 to 177 atoms): 302 to 742 s each on 16 vCPUs (AMD EPYC).", "search of the dopant's sites with the learned potential PET-MAD (176 atoms): 907 s on 16 vCPUs (AMD EPYC).", "r²SCAN single point in our DFT code, 21 runs (2 to 176 atoms): 5 to 586 s each on 16 vCPUs (AMD EPYC, Intel Xeon).", "HSE06 single point in our DFT code, 4 runs (176 atoms): 323 to 439 s each on 60 vCPUs (AMD EPYC, Intel Xeon).", "HSE06 single point in our DFT code, 4 runs (176 atoms): 143 to 200 s each on 32 vCPUs (AMD EPYC).", "r²SCAN relaxation in our DFT code, 4 runs (352 atoms): 294 to 493 s each on 32 vCPUs (AMD EPYC).", "r²SCAN single point in our DFT code, 3 runs (352 atoms): 255 to 605 s each on 32 vCPUs (AMD EPYC, Intel Xeon).", "r²SCAN band edges of a bulk crystal in our DFT code, 2 runs (4 atoms): 8 to 9 s each on 16 vCPUs (AMD EPYC).", "HSE06 band edges of a bulk crystal in our DFT code (4 atoms): 20 s on 16 vCPUs (AMD EPYC)."]}